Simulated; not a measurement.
{"formula": "ZrB2", "space_group": "P6/mmm", "property": "the elastic constants, and the bulk, shear and Young's moduli", "method": {"name": "small strains, starting from the crystal as relaxed in PBEsol", "program": "our DFT code", "run_in": "PBEsol", "as_run": ["Our DFT code strained the relaxed crystal, in PBEsol."], "in_general": "The cell is strained slightly along each independent direction, its atoms are relaxed, and the elastic constants are read from the stresses, in the ground state's own method and magnetic order. The moduli are Hill's means for a dense polycrystal at 0 K. They say how a perfect crystal gives at first, and nothing of when it yields or breaks. Our DFT code, VASP or ABINIT gives the forces and stresses, and our own scripts fit the constants to them. Outside our DFT code they also relax the atoms, and they correct VASP's stress for its cutoff."}, "notes": ["Our DFT code strained the relaxed crystal, in PBEsol."], "values": {"bulk_modulus_in_GPa": 251, "shear_modulus_in_GPa": 242, "Young's_modulus_in_GPa": 550}, "structure": {"cell": {"a": 3.155, "c": 3.506}, "sites": [["Zr", "1a", 0, 0, 0], ["B", "2d", "1/3", "2/3", 0.5]], "relaxed_in": "PBEsol", "starting_structure": "a measured one from the Crystallography Open Database"}, "notes_on_the_results": {"notes": ["Elastic constants in GPa (atoms relaxed under strains of about 2%, x along a and y in the plane of a and b): C₁₁ = 586, C₁₂ = 58.2, C₁₃ = 131, C₃₃ = 453, C₄₄ = 265.", "A polycrystal, by Hill's mean: bulk modulus 251 GPa, shear modulus 242 GPa, Young's modulus 550 GPa, Poisson's ratio 0.14."]}, "run_times": {"this_calculation": ["Our DFT code, PBEsol relaxation in a fixed cell for the elastic constants, 2 runs (3 atoms, 11,109 k-points, 1 step): 3 s each on 4 vCPUs (AMD EPYC).", "Our DFT code, PBEsol relaxation in a fixed cell for the elastic constants, 2 runs (3 atoms, 11,109 k-points, 3 steps): 12 to 18 s each on 16 vCPUs (AMD EPYC).", "Together these used 8.4 vCPU-minutes."]}}